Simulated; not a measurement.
{"formula": "CoNbS2", "space_group": "P2_1/c", "property": "band gap", "method": {"name": "HSE06, without phonons or spin–orbit coupling", "program": "dft", "known_error": "In our tests HSE06 gave no result for about one crystal in 500."}, "notes": ["The remaining notes are on the crystal's structure and ground state.", "Without a U, r²SCAN can turn an insulating sulfide or selenide with moments into a metal, as r²SCAN did GaV₄S₈ in our tests, though most such metals had no gap in HSE06 either.", "r²SCAN can give a metal moments that are too large, or that the real one lacks, and can choose the wrong order.", "r²SCAN puts the magnetic metals Cr, Fe and Co too low in energy beside many of their compounds, so this crystal's energy above the hull may be too high."], "values": {"band_gap_eV": null}, "structure": {"cell": {"a": 5.699, "b": 12.952, "c": 8.804, "beta": 130.18}, "sites": [["Co", "4e", 0.2237, 0.1421, 0.3565], ["Co", "4e", 0.2386, 0.6398, 0.6072], ["Nb", "4e", 0.1767, 0.5642, 0.8727], ["Nb", "4e", 0.33, 0.063, 0.1266], ["S", "4e", 0.0947, 0.1985, 0.8735], ["S", "4e", 0.2186, 0.5732, 0.3724], ["S", "4e", 0.2976, 0.0779, 0.6238], ["S", "4e", 0.4014, 0.6991, 0.1222]], "relaxed_in": "r²SCAN", "starting_structure": "a calculated one from the Alexandria database"}, "ground_state": {"method": "r²SCAN", "program": "dft", "energy_above_hull_meV_per_atom": 152, "band_gap_eV": 0.0, "magnetic_order": "antiferromagnetic"}, "notes_on_the_results": {"notes": ["HSE06 gave no result. It could not be settled whether the bands cross in HSE06.", "The remaining notes are on the crystal's structure and ground state.", "The crystal's relaxation began in space group Pnma with 16 atoms in the primitive cell, and didn't keep that symmetry.", "Against the structure on which the magnetic orders were first compared, the lowest one's relaxation shifts atoms by up to 0.13 Å."]}, "run_times": {"this_property": ["HSE06 single point with band energies, 3 runs (64 atoms, 4 k-points, spin-polarised): from 67 s (bands at 3 k-points) to 2.6 min (bands at 5 k-points) on 32 vCPUs, summing to 5.8 min.", "PBEsol+U single point, 7 runs (64 atoms, 4 k-points, spin-polarised): 39 s to 4.0 min each on 4 vCPUs (Intel Xeon), summing to 9.7 min.", "PBEsol+U search for the lowest filling of the orbitals (64 atoms, 4 k-points, spin-polarised, light settings): 2.9 min on 16 vCPUs (AMD EPYC).", "Together these used 4.5 vCPU-hours."]}}